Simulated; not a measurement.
{"formula": "BaCeCuTeSe2", "space_group": "Cmcm", "property": "electric field gradients and quadrupole couplings", "method": {"name": "r²SCAN+rVV10", "program": "dft", "known_error": "In our tests on 74 crystals, none a known magnet or with a U, 83 quadrupole couplings lay typically 10% from the measured ones, but small ones can be far off, and in four salts with nearly degenerate d orbitals Fe's Mössbauer splittings were mostly 1.6 to 3 times too large."}, "notes": ["The gradients are for atoms at rest. Vzz is the tensor's principal value of largest size. A coupling is the size of eQVzz/h, for the isotope's tabulated quadrupole moment Q (Stone, IAEA, INDC(NDS)-0833, 2021).", "Spin–orbit coupling is left out, which can move the gradients at and beside Ce and Te. In our tests it moved some heavy elements' by next to nothing, and Bi's in Bi₂Se₃ by over half.", "The gradients are those of the magnetic state, whose order, uneven filling of the orbitals or slight distortion can give a site a gradient or an asymmetry that the structure's symmetry forbids. Where it makes a site's atoms differ, the largest is given. An NQR line leaves out the hyperfine field of that order, which would split it.", "The remaining notes are on the crystal's structure and ground state.", "r²SCAN leaves the 4f electron of trivalent Ce at the Fermi level, which can make an insulator a metal. A partly filled 4f shell has several states in r²SCAN, and a calculation can end in one that is up to 0.1 eV per atom above the lowest.", "Beside the open 4f shell of trivalent Ce, Eu or Yb, the gap in r²SCAN+rVV10 usually opens at the 4f levels, and was 4 to 8 times too narrow in our tests on five oxides.", "r²SCAN+rVV10 can choose the wrong magnetic order, or give one to a crystal that really has none."], "caution": "The crystal's structure or ground state is in some doubt; see the notes after the results.", "values": {"sites": {"Ba": {"Vzz_1e21_V_per_m2": -4.55, "asymmetry": 0.6, "isotope": "137Ba", "quadrupole_coupling_size_MHz": 25.9, "highest_NQR_line_MHz": 13.7}, "Ce": {"Vzz_1e21_V_per_m2": null}, "Cu": {"Vzz_1e21_V_per_m2": -1.25, "asymmetry": 0.78, "Vzz_axis": "along c", "isotope": "63Cu", "quadrupole_coupling_size_MHz": 6.65, "highest_NQR_line_MHz": 3.65}, "Te": {"Vzz_1e21_V_per_m2": -13.4, "asymmetry": 0.61}, "Se": {"Vzz_1e21_V_per_m2": 11.1, "asymmetry": 0.07}}}, "structure": {"cell": {"a": 4.317, "b": 14.31, "c": 11.594}, "sites": [["Ba", "4c", 0, 0.2321, 0.25], ["Ce", "4a", 0, 0, 0], ["Cu", "4c", 0, 0.528, 0.25], ["Te", "4c", 0, 0.9193, 0.25], ["Se", "8f", 0, 0.3707, 0.5773]], "relaxed_in": "r²SCAN+rVV10", "starting_structure": "a calculated one from the Open Quantum Materials Database"}, "ground_state": {"method": "r²SCAN+rVV10", "program": "dft", "energy_above_hull_meV_per_atom": 21, "magnetic_order": "antiferromagnetic", "kind_of_order_is_decided_in_this_method": false}, "notes_on_the_results": {"notes": ["In 10²¹ V/m², Vzz comes out as +3.55 (asymmetry 0.52) at Ce. That isn't given as a value, since the f shell may be partly filled, and this calculation can't be relied on for which of its orbitals are filled.", "By Löwdin's projections, Cu's d orbitals hold 9.81 electrons, and dxy + dx²−y² − (dxz + dyz)/2 − dz² is +0.01, with z along the axis of Vzz. These counts move charge from anions to cations, so they compare only between sites with like neighbours, and to about 0.03 electron. A positive imbalance makes Vzz more positive, but uneven p orbitals, which aren't counted, often outweigh it.", "The remaining notes are on the crystal's structure and ground state.", "The magnetic order is undecided, since the states that were compared may fill their orbitals differently."]}, "run_times": {"this_property": ["r²SCAN+rVV10 single point with electric field gradients (24 atoms, 72 k-points, spin-polarised): 4.2 min on 16 vCPUs (Intel Xeon).", "r²SCAN+rVV10 single point (24 atoms, 72 k-points, spin-polarised): 2.5 min on 16 vCPUs (AMD EPYC).", "Together these used 1.8 vCPU-hours."]}}